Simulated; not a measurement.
{"formula": "CsRbNpS3", "space_group": "C2/c", "property": "Mössbauer parameters", "of": {"nucleus": "237Np"}, "method": {"name": "r²SCAN+rVV10", "program": "dft", "known_error": "In our tests its isomer shifts missed 6 measured ones by 6 mm/s on average, of a range of 92."}, "notes": ["The parameters are for atoms at rest. They are calculated with harder PAW data than usual. Velocities are for the γ ray of 59.54 keV. The coupling is eQVzz, for the ground level's tabulated quadrupole moment Q of +3886 mb (Stone, IAEA, INDC(NDS)-0833, 2021).", "The isomer shift is against NpAl₂, from the density at the nucleus by a straight line that is fitted to the measured shifts of 6 sites. So few sites, of which only one is in a metal, make the known error itself unsure. The one of Np(VI) was missed by 16 mm/s when it was left out of the fit. We haven't compared this nucleus's calculated couplings with measured ones.", "Spin–orbit coupling is left out, which can move the gradients at and beside Np. In our tests it moved some heavy elements' by next to nothing, and Bi's in Bi₂Se₃ by over half.", "The gradients are those of the magnetic state, whose order, uneven filling of the orbitals or slight distortion can give a site a gradient or an asymmetry that the structure's symmetry forbids.", "The remaining notes are on the crystal's structure and ground state.", "A partly filled 5f shell has several states in r²SCAN, and a calculation can end in one that is up to 0.1 eV per atom above the lowest, with another gap and another ranking of the magnetic orders.", "The ground state's moments on neptunium are the spins alone, without the orbital moments that spin–orbit coupling brings. The real moments on neptunium, and their order, may be quite different, or they may vanish.", "r²SCAN puts the filled 5f levels of neptunium too high and the empty ones too low, so the real gap may be much wider than r²SCAN's.", "r²SCAN+rVV10 can choose the wrong magnetic order, or give one to a crystal that really has none."], "caution": "The crystal's structure or ground state is in some doubt; see the notes after the results.", "values": {"sites": {"Np": {"isomer_shift_mm_per_s": -8, "quadrupole_coupling_mm_per_s": null}}}, "structure": {"cell": {"a": 7.63, "b": 15.776, "c": 7.261, "beta": 103.45}, "sites": [["Cs", "4e", 0, 0.2499, 0.25], ["Rb", "4e", 0, 0.5871, 0.25], ["Np", "4e", 0, 0.947, 0.25], ["S", "4e", 0, 0.787, 0.25], ["S", "8f", 0.2132, 0.0452, 0.5068]], "relaxed_in": "r²SCAN+rVV10", "starting_structure": "a calculated one from the Alexandria database"}, "ground_state": {"method": "r²SCAN+rVV10", "program": "dft", "energy_above_hull_meV_per_atom": 96, "magnetic_order": "ferromagnetic", "kind_of_order_is_decided_in_this_method": false}, "notes_on_the_results": {"notes": ["At Np the calculation gives a quadrupole coupling eQVzz of +38.10 mm/s, from Vzz = +19.5 at 90° to its shortest bond (to S) and η = 0.47, with Vzz in 10²¹ V/m².", "No quadrupole coupling is given as a value, since the f shell may be partly filled, and this calculation can't be relied on for which of its orbitals are filled.", "No hyperfine field is given, since at Np it usually comes mostly from the 5f electrons' orbital moment, which needs spin–orbit coupling.", "The remaining notes are on the crystal's structure and ground state.", "The magnetic order is undecided, since the lowest states are too close to rank with confidence."]}, "run_times": {"this_property": ["r²SCAN+rVV10 single point with electric field gradients (12 atoms, 96 k-points, spin-polarised, 800 eV cutoff): 5.2 min on 16 vCPUs (Intel Xeon)."]}}